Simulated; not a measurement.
{"formula": "La2V3Ge4", "space_group": "P2_1/c", "property": "relaxed structure and formation energy", "method": {"name": "r²SCAN", "program": "dft", "known_error": "On magnetic metals in our tests, it missed measured formation enthalpies by 0.08 eV per atom and volumes by 2% on average. Its competing phases and elements may have used any of our builds. Put on one zero, their energies agreed within 0.13 meV per atom in nine of ten, but about one magnetic run in fifty ended in another state."}, "notes": ["The hull is built from a list of measured and predicted phases of these elements, in the same method. Most of those were relaxed by a learned potential and then loosely by DFT, which in a few left the potential's cell as it was.", "In our tests the cohesive energies of 22 transition metals missed by 0.4 eV per atom on average, and a compound carries its elements' errors in proportion.", "The states at the Fermi level are averaged over about 0.1 eV.", "A label such as V1 counts that element's sites, in the structure's order.", "The formation energy is relative to double hcp La, bcc V and diamond Ge.", "Our list of phases has no other structure of this formula, so none was compared.", "r²SCAN can give a metal moments that are too large, or that the real one lacks, and can choose the wrong order.", "r²SCAN's large moments on V made several metals' volumes over 5% too large in our tests."], "structure": {"cell": {"a": 7.257, "b": 7.231, "c": 7.165, "beta": 109.61}, "sites": [["La", "4e", 0.3145, 0.1673, 0.4441], ["V", "2a", 0, 0, 0], ["V", "4e", 0.2384, 0.6544, 0.2444], ["Ge", "4e", -0.0088, 0.1405, 0.6325], ["Ge", "4e", 0.3969, 0.5559, 0.6241]], "relaxed_in": "r²SCAN", "before_relaxation": {"source": "a guess, made by putting other elements into a known structure and scaling its cell", "space_group": "P2_1/c", "cell": {"a": 7.115, "b": 7.113, "c": 6.995, "beta": 109.54}, "sites": [["La", "4e", 0.3137, 0.1707, 0.4425], ["V", "2a", 0, 0, 0], ["V", "4e", 0.2442, 0.674, 0.2538], ["Ge", "4e", 0.0092, 0.1319, 0.6346], ["Ge", "4e", 0.4146, 0.5376, 0.6433]]}}, "values": {"formation_energy_eV_per_atom": -0.553, "energy_above_hull_meV_per_atom": 104, "cohesive_energy_eV_per_atom": 4.71, "band_gap_eV": 0.0, "states_at_fermi_level_per_eV_per_atom": 0.55, "unenhanced_sommerfeld_coefficient_mJ_per_K2_per_mol_of_atoms": 1.3, "density_g_per_cm3": 6.76, "volume_Å3_per_atom": 19.68, "magnetic_order": "antiferromagnetic", "kind_of_order_is_decided_in_this_method": true, "net_moment_μB_per_formula_unit": 0.0, "dimensions_of_bonding": 3, "is_polar": false, "nearest_neighbours_Å": {"V–Ge": 2.6, "La–Ge": 2.98}, "neighbours": {"La": "7 Ge at 2.98 to 3.20 Å, 6 V at 3.34 to 3.78 Å and 3 La (1 at 3.51 and 2 at 3.78 Å)", "V1": "6 Ge (2 at 2.74, 2 at 2.78 and 2 at 2.80 Å), 4 V (2 at 3.12 and 2 at 3.21 Å) and 4 La (2 at 3.43 and 2 at 3.45 Å)", "V2": "6 Ge at 2.60 to 2.92 Å, 2 V at 3.12 and 3.21 Å and 2 La at 3.34 and 3.51 Å", "Ge1": "5 V at 2.60 to 2.80 Å, 1 Ge at 2.81 Å and 3 La (1 at 2.98, 1 at 3.06 and 1 at 3.08 Å)", "Ge2": "4 V (2 at 2.67, 1 at 2.74 and 1 at 2.92 Å), 1 Ge at 2.80 Å and 4 La at 3.02 to 3.20 Å"}, "lowest_mixture_of_other_formulas": [{"formula": "V5Ge3", "space_group": "I4/mcm", "share_of_atoms": 0.533, "formation_energy_eV_per_atom": -0.422, "structure_is_from": "the Materials Project"}, {"formula": "LaGe", "space_group": "Cmcm", "share_of_atoms": 0.378, "formation_energy_eV_per_atom": -0.942, "structure_is_from": "the Materials Project"}, {"formula": "La3Ge5", "space_group": "Fdd2", "share_of_atoms": 0.089, "formation_energy_eV_per_atom": -0.855, "structure_is_from": "the Materials Project"}], "energy_above_that_mixture_meV_per_atom": 104}, "notes_on_the_results": {"notes": ["DFT reaches this structure both by itself and after a learned potential has taken the relaxation's first steps. No distortion of lower symmetry was looked for, except any that an order of spins or orbitals brings, so the crystal may be unstable against one."]}, "run_times": {"relaxation_and_ground_state": ["The learned potential PET-OMat, first guess at the structure, which DFT may not use (18 atoms): 16 s on 4 vCPUs (AMD EPYC).", "r²SCAN single point, 2 runs (18 atoms, 36 k-points, spin-polarised): 49 to 59 s each on 4 vCPUs (Intel Xeon).", "r²SCAN single point, 23 runs: from 6 s (18 atoms, 96 k-points, light settings) to 2.1 min (18 atoms, 240 k-points, spin-polarised) on 16 vCPUs, summing to 18 min.", "r²SCAN relaxation, 5 runs (spin-polarised): from 50 s (18 atoms, 120 k-points, 6 steps) to 4.7 min (18 atoms, 5×5×5 k-mesh, 6 steps) on 16 vCPUs (Intel Xeon), summing to 11 min.", "r²SCAN single point with band energies (36 atoms, 140 k-points, bands at 119 k-points, spin-polarised): 6.7 min on 16 vCPUs (Intel Xeon).", "Together these used 9.6 vCPU-hours."]}}